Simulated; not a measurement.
{"material": "amorphous Al₅₈Ge₃₅B₇ oxide", "family": "silicate glasses and oxynitrides", "design": {"base": "Al", "second": "Ge", "second_percent": 35, "third": "B", "third_percent": 7, "fourth": null, "fourth_percent": 0, "nitrogen": 0}, "nominal_atomic_percent": {"Al": 21.68, "B": 2.62, "Ge": 13.08, "O": 62.62}, "method": "One cell of this glass, which learned potentials quenched from the melt and DFT then relaxed. One cell's values scatter about the glass's. Springs kept the hot anions from pairing. So fast a quench leaves more disorder than a real glass has, and the composition may really crystallise or unmix. VASP then calculated the cells in r²SCAN+rVV10 at one k-point, without spin. A cell counts as relaxed if no force is over 0.15 eV/Å. A learned potential proposes how the ions follow a strain or a field, and directions in which it slides are pinned. That can leave one cell's modulus a fifth too high. The moduli are Voigt's averages, an upper bound. Neighbours are counted within 1.32 times the cation's usual distance to its three nearest anions, and their means are over the cations. The mean bond length averages each kind of bond's median. The formation energy is from the elements' crystals and molecules, whose runs had their own cutoff and k-meshes, with no correction. The electrons' responses are plain r²SCAN's. The spectrum is of independent electrons on a finer mesh, with the empty bands raised by HSE06's shift. Tauc's line is fitted where α is 30,000 to 200,000 per cm, and no gap is given where it ends well below the cells' lowest transitions. The index is at 633 nm, from ε∞ in a finite field, with that spectrum's dispersion.", "check_against_measurements": {"summary": "Against measurements on dense films and bulk glasses of oxides and oxynitrides, this method's mean error, and its root-mean-square error in a change, were: density 1% low and 5% (45 cases); Young's modulus 18% low and 21% (29 cases); index 1% high and 3% (34 cases); dielectric constant κ 3% low and 37% (76 cases); Tauc gap 13% low and 23% (31 cases, and 1 with no value). Over amorphous materials of all sorts, they were 1% high and 2% for 50 bond lengths, and 1% high and 13% for 53 coordination numbers. No formation energy or thermal conductivity was compared.", "properties": {"density": {"bar": "met", "least_change_taken_as_resolved": "12%"}, "Young's modulus": {"bar": "missed, with an error in a change of 21% (23% among films), against a bar of 11% and 64% for predicting no change", "least_change_taken_as_resolved": "26%"}, "refractive index": {"bar": "missed, with an error in a change of 4.1% among films, against a bar of 3.5% and 19% for predicting no change", "least_change_taken_as_resolved": "7%"}, "dielectric constant κ": {"bar": "missed, with an error in a change of 37% (45% among films), against a bar of 15% and 90% for predicting no change", "least_change_taken_as_resolved": "45%"}, "Tauc gap": {"bar": "missed, with an error in a change of 23%, against a bar of 9% and 39% for predicting no change", "least_change_taken_as_resolved": "26%"}, "mean bond length": {"bar": "missed, with an error in a change of 2.7% among films, against a bar of 2% and 22% for predicting no change", "least_change_taken_as_resolved": "4%"}, "mean coordination number": {"bar": "missed, with an error in a change of 13% (15% among films), against a bar of 10% and 69% for predicting no change", "least_change_taken_as_resolved": "17%"}}}, "atoms_in_the_cell": {"Al": 22, "B": 2, "Ge": 13, "O": 62}, "density_g_per_cm3": 3.503, "youngs_modulus_gpa": 88.984, "mean_coordination": 4.405, "mean_bond_length_angstrom": 1.783, "formation_energy_ev_per_atom": -2.579, "static_dielectric_constant": 10.722, "refractive_index": 1.673, "tauc_gap_ev": 4.855, "bulk_modulus_gpa": 74.273, "shear_modulus_gpa": 34.216, "electronic_dielectric_constant": 2.751, "hse06_gap_between_levels_at_gamma_ev": 4.812, "failures": [], "structure_from_the_learned_potential": {"cubic_cell_side_angstrom": 10.666, "positions_angstrom": {"Al": [[6.789, 3.971, 4.734], [6.81, 0.058, 1.188], [9.678, 9.891, 0.624], [2.829, 1.177, 3.667], [7.185, 8.912, 6.261], [2.802, 4.44, 4.876], [5.677, 5.648, 6.445], [3.492, 5.706, 7.884], [9.74, 8.697, 8.063], [1.562, 0.869, 0.397], [4.049, 10.141, 0.092], [5.272, 2.565, 0.06], [1.723, 8.441, 1.013], [3.55, 1.048, 8.463], [7.494, 3.577, 8.071], [6.518, 1.117, 8.546], [1.241, 6.913, 6.232], [8.272, 10.477, 3.545], [10.429, 3.383, 6.607], [8.793, 0.842, 6.489], [0.442, 0.519, 8.641], [0.814, 9.217, 3.453]], "B": [[7.779, 9.841, 9.25], [1.918, 2.694, 7.2]], "Ge": [[9.634, 5.597, 8.589], [6.336, 7.158, 3.712], [3.512, 6.859, 2.782], [9.475, 8.008, 4.801], [10.511, 5.229, 4.248], [4.462, 10.471, 6.188], [1.503, 5.611, 10.344], [9.455, 2.664, 3.816], [2.531, 8.81, 8.289], [5.702, 7.717, 0.836], [6.902, 6.652, 8.64], [5.562, 1.606, 2.965], [2.778, 3.614, 1.872]], "O": [[1.788, 2.302, 1.258], [3.534, 5.234, 3.338], [7.322, 9.694, 7.983], [8.959, 9.325, 9.71], [10.467, 5.275, 10.1], [6.258, 2.767, 9.256], [2.959, 10.211, 7.204], [7.794, 1.825, 7.563], [7.639, 5.105, 9.05], [9.684, 2.112, 5.555], [3.952, 0.879, 4.987], [5.115, 0.742, 7.582], [6.436, 7.707, 9.951], [4.285, 3.639, 0.974], [5.454, 9.499, 0.971], [1.605, 3.558, 6.156], [1.549, 0.07, 3.628], [3.828, 9.016, 9.41], [0.822, 9.176, 8.508], [7.113, 0.151, 9.987], [4.099, 7.062, 1.093], [6.699, 4.147, 6.526], [0.718, 2.124, 7.674], [9.379, 3.907, 7.976], [7.873, 10.535, 5.39], [2.484, 10.039, 0.852], [10.577, 0.526, 10.461], [2.086, 7.902, 2.696], [1.697, 7.355, 10.35], [2.692, 7.314, 7.297], [6.186, 5.672, 4.639], [5.192, 5.84, 8.245], [7.518, 8.169, 4.492], [4.702, 7.792, 3.699], [8.773, 7.173, 8.666], [6.542, 0.149, 3.09], [9.005, 8.346, 6.443], [0.202, 6.445, 7.541], [3.887, 5.159, 6.188], [9.778, 4.762, 5.713], [5.621, 2.879, 4.09], [2.474, 4.981, 9.052], [9.713, 9.433, 3.832], [9.637, 6.63, 3.686], [6.792, 7.029, 2.019], [0.094, 3.769, 3.31], [4.454, 1.068, 10.075], [8.153, 3.787, 3.745], [1.488, 5.742, 4.875], [6.333, 1.811, 1.284], [5.441, 9.127, 5.959], [2.691, 3.025, 3.652], [3.153, 2.497, 7.609], [9.178, 1.235, 2.974], [1.903, 5.079, 1.31], [9.819, 10.602, 7.585], [0.199, 9.049, 1.585], [0.672, 8.19, 5.147], [8.278, 9.93, 1.637], [4.025, 1.079, 2.363], [2.066, 0.745, 9.35], [6.734, 7.104, 6.908]]}}, "structure_relaxed_by_dft": {"cubic_cell_side_angstrom": 10.654, "positions_angstrom": {"Al": [[6.779, 3.961, 4.732], [6.8, 0.063, 1.198], [9.659, 9.886, 0.627], [2.821, 1.164, 3.667], [7.183, 8.901, 6.253], [2.807, 4.415, 4.878], [5.677, 5.646, 6.437], [3.496, 5.688, 7.881], [9.714, 8.719, 8.057], [1.552, 0.896, 0.403], [4.042, 10.155, 0.12], [5.276, 2.578, 0.07], [1.714, 8.444, 1.0], [3.545, 1.047, 8.461], [7.497, 3.568, 8.06], [6.507, 1.119, 8.542], [1.252, 6.893, 6.223], [8.262, 10.448, 3.537], [10.419, 3.385, 6.586], [8.784, 0.849, 6.471], [0.439, 0.526, 8.632], [0.807, 9.191, 3.45]], "B": [[7.755, 9.82, 9.248], [1.918, 2.693, 7.197]], "Ge": [[9.623, 5.588, 8.576], [6.311, 7.151, 3.71], [3.487, 6.829, 2.758], [9.46, 7.982, 4.793], [10.513, 5.223, 4.215], [4.452, 10.444, 6.192], [1.498, 5.619, 10.329], [9.446, 2.651, 3.786], [2.524, 8.782, 8.318], [5.689, 7.714, 0.827], [6.907, 6.657, 8.622], [5.544, 1.597, 2.982], [2.789, 3.651, 1.894]], "O": [[1.804, 2.343, 1.234], [3.53, 5.191, 3.312], [7.304, 9.68, 7.975], [8.943, 9.316, 9.708], [10.452, 5.271, 10.098], [6.269, 2.773, 9.254], [2.956, 10.186, 7.216], [7.777, 1.819, 7.544], [7.65, 5.106, 9.028], [9.682, 2.105, 5.534], [3.945, 0.862, 4.985], [5.106, 0.745, 7.577], [6.451, 7.719, 9.939], [4.297, 3.659, 0.988], [5.444, 9.497, 0.981], [1.603, 3.566, 6.155], [1.545, 0.057, 3.624], [3.831, 9.023, 9.427], [0.811, 9.176, 8.493], [7.092, 0.153, 9.982], [4.081, 7.057, 1.072], [6.7, 4.145, 6.521], [0.715, 2.116, 7.66], [9.371, 3.891, 7.952], [7.864, 10.524, 5.38], [2.466, 10.044, 0.852], [10.558, 0.534, 10.456], [2.066, 7.882, 2.678], [1.702, 7.375, 10.303], [2.699, 7.296, 7.302], [6.179, 5.661, 4.635], [5.195, 5.843, 8.238], [7.508, 8.155, 4.484], [4.664, 7.769, 3.698], [8.779, 7.18, 8.643], [6.533, 0.141, 3.101], [9.002, 8.347, 6.435], [0.232, 6.383, 7.527], [3.888, 5.146, 6.181], [9.764, 4.756, 5.679], [5.594, 2.872, 4.113], [2.486, 4.963, 9.057], [9.699, 9.412, 3.826], [9.627, 6.618, 3.655], [6.771, 7.011, 2.016], [0.097, 3.758, 3.271], [4.451, 1.083, 10.069], [8.126, 3.754, 3.722], [1.503, 5.728, 4.855], [6.32, 1.807, 1.298], [5.438, 9.102, 5.951], [2.682, 3.004, 3.668], [3.155, 2.504, 7.615], [9.178, 1.211, 2.951], [1.909, 5.127, 1.323], [9.797, 10.604, 7.579], [0.191, 9.039, 1.58], [0.679, 8.165, 5.134], [8.258, 9.904, 1.637], [4.015, 1.056, 2.36], [2.06, 0.753, 9.346], [6.737, 7.102, 6.886]]}}, "run_times": ["melt and quench on the learned potential PET-MAD-S 1.6 (with VASP's single points, to correct its pressure), 6 runs (99 atoms): 6,794 to 10,158 s each on 4 vCPUs (AMD EPYC).", "r²SCAN+rVV10 relaxation in VASP, 6 runs (99 atoms): 348 to 4,603 s each on 16 vCPUs (AMD EPYC, Intel Xeon).", "r²SCAN response to a field in VASP, 4 runs (99 atoms): 641 to 2,269 s each on 16 vCPUs (AMD EPYC, Intel Xeon).", "r²SCAN+rVV10 force constants in VASP, 4 runs (99 atoms): 620 to 1,228 s each on 16 vCPUs (AMD EPYC, Intel Xeon).", "r²SCAN+rVV10 elastic constants in VASP, 5 runs (99 atoms): 1,313 to 2,722 s each on 16 vCPUs (AMD EPYC, Intel Xeon).", "HSE06 levels in VASP, 4 runs (99 atoms): 119 to 691 s each on 16 vCPUs (AMD EPYC, Intel Xeon).", "r²SCAN optical spectrum in VASP, 4 runs (99 atoms): 605 to 899 s each on 16 vCPUs (AMD EPYC, Intel Xeon).", "r²SCAN+rVV10 elastic constants in VASP, with no result: 1,123 s on 16 vCPUs (AMD EPYC)."]}